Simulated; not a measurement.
{"material": "Pm-3n W(100) on Pm-3n Nb₃Au(100)", "family": "joints between two conductors", "design": {"substrate": "Nb3Au", "film": "W Pm-3n", "fit": 1}, "method": "One abrupt interface between two stoichiometric slabs in vacuum, at 0 K, with the film strained to the substrate. Indices are on the axes of each space group's standard setting. Each crystal was relaxed beforehand in r²SCAN+rVV10 in VASP. The learned potential PET-MAD ranked its faces and endings, and with D3 chose the arrangement, and but for magnetic metals and some other magnets set the film's thinning and inner displacements and each slab's far face, which DFT holds as they are. r²SCAN+rVV10 in our DFT code (PAW, 480 eV, dipole correction) relaxed up to 6 Å on each side of the interface, and the same atoms of each slab alone, for up to three pairs of endings. The values are those of the pair with the highest work of separation less the cost of its two cuts, which is the potential's less what the bare slabs gain in DFT.", "check_against_measurements": {"summary": "The works were compared with published values for 30 pairs. The 6 pairs of solid elements, whose values rest on estimated surface energies, were 0.27 J/m² off (root mean square), but the 24 of a metal on a carbide, nitride or boride, mostly measured as liquid drops and then raised by 28% (the median by which the solid metals' calculated surface energies exceed their liquids' measured surface tensions), were 1.3 J/m² too high on average, and their differences hardly beat predicting none (1.15 against 1.26 J/m²). The work functions of 41 faces, nearly all of elements, were 0.31 eV off, and 0.11 eV too low on average. Works between other compounds, and the distance, are unchecked. About a fifth of the library was added after this comparison: most of its magnets, ordered alloys and semimetals, every crystal of over 24 atoms, and those with Pr, Nd or a noble gas.", "properties": {"work of separation": {"bar": "missed, with an error in a change of 1.18 J/m², against a bar of 0.45 and 1.44 for predicting no change", "least_change_taken_as_resolved": "1.45 J/m²"}, "contact potential": {"bar": "missed, with an error in a change of 0.41 eV, against a bar of 0.30 and 0.82 for predicting no change", "least_change_taken_as_resolved": "0.45 eV"}}}, "warnings": ["Nothing tests how far the two crystals would react in time, or whether this interface could be grown. Other faces, endings or oxygen contents can give very different values."], "substrate": {"formula": "Nb3Au", "space_group": "Pm-3n", "lattice_lengths_A": [5.203, 5.203, 5.203], "face": "(100)", "cells_in_the_ending": 1, "outer_planes_before_relaxing": "Nb, Nb₂Au at 1.3 Å, Nb at 2.6 Å", "on_the_relaxed_bare_face": "each element's outermost atom lies at a depth of 0.0 Å for Nb and 0.9 Å for Au", "bare_work_function_eV": 3.87}, "film": {"formula": "W", "space_group": "Pm-3n", "lattice_lengths_A": [5.037, 5.037, 5.037], "face": "(100)", "cells_in_the_ending": 1, "outer_planes_before_relaxing": "W₃, W at 1.3 Å, W₃ at 2.5 Å", "note": "The lattice lengths are the unstrained crystal's, and the bare levels the strained film's.", "bare_work_function_eV": 4.91}, "fit": "1 cell of W(100) on 1 of Nb₃Au(100), with [010] along [010], in 27.1 Å² and 40 atoms; the film is strained by +3.3% and +3.3% in the plane and −1.6% along its normal", "values": {"work_of_separation_J_per_m2": 6.57, "shortest_distance_across_A": 2.5, "contact_potential_eV": 1.04}, "standard_errors": {"work_of_separation_J_per_m2": 0.12, "contact_potential_eV": 0.58, "shortest_distance_across_A": 0.04}, "definitions": {"work_of_separation_J_per_m2": "The energy to part the interface into two relaxed slabs, with the film still strained.", "shortest_distance_across_A": "The shortest distance between an atom of the substrate and one of the film.", "contact_potential_eV": "The film's work function less the substrate's, on the bare faces that join.", "standard_errors": "Rough allowances for tied endings, a field in a slab, charge in r²SCAN's bands or a semimetal's gap on the k-mesh. They aren't statistical, and leave out the method's own error."}, "search": ["the learned potential PET-MAD, with D3's dispersion, relaxed 64 placings of 4 pairs of endings, and has a work of separation of 6.62 J/m² for this one", "Nb₃Au ends, before relaxing and in one cell of its face, in Nb, Nb₂Au at 1.3 Å, Nb at 2.6 Å", "W ends, before relaxing and in one cell of its face, in W₃, W at 1.3 Å, W₃ at 2.5 Å"], "other_endings": ["in the same DFT with Nb₃Au ending in Nb₂Au, Nb at 1.3 Å, Nb₂Au at 2.6 Å and W ending in W, W₃ at 1.3 Å, W at 2.5 Å, which ranks 0.22 J/m² behind: contact potential −0.13 eV and work of separation 6.33 J/m², with a bare work function of 4.55 eV for Nb₃Au, a bare work function of 4.42 eV for W and W–Nb nearest across (its joined cell's furthest atom, of Nb, moved 0.06 Å)", "in the same DFT with Nb₃Au ending in Nb₂Au, Nb at 1.3 Å, Nb₂Au at 2.6 Å, which ranks 0.93 J/m² behind: contact potential +0.36 eV and work of separation 5.63 J/m², with a bare work function of 4.55 eV for Nb₃Au and W–Au nearest across (its joined cell's furthest atom, of W, moved 0.31 Å)", "another pair of endings ties with the first, in this ranking or in the potential's alone, so its values could have come first"], "bonding": "shortest distance across 2.50 Å (W–Nb, the film's atom first); contacts within 1.17 times their covalent radii and 0.7 Å of both atoms' shortest: W–Nb 44.3 per nm² at 2.50–3.20 Å, W–Au 7.4 per nm² at 2.89 Å", "structure": {"cell_A": [[5.203, 0.0, 0.0], [0.0, 5.203, 0.0], [0.0, 0.0, 38.4]], "symbols": "Nb Nb Au Nb Nb Nb Au Nb Nb Nb Au Nb Nb Nb Au Nb Nb Nb Au Nb W W W W W W W W W W W W W W W W W W W W", "substrate_atoms": 20, "positions_from_the_learned_potential_A": [[1.24, 5.19, 7.39], [3.96, 5.19, 7.4], [2.6, 2.58, 7.27], [0.0, 2.59, 8.41], [2.6, 1.3, 9.83], [2.6, 3.91, 9.82], [0.0, 5.19, 9.89], [5.2, 2.59, 11.08], [1.3, 0.0, 12.43], [3.9, 0.0, 12.43], [2.6, 2.6, 12.43], [5.2, 2.63, 13.66], [2.61, 1.32, 15.02], [2.61, 3.92, 15.01], [0.01, 0.02, 15.02], [0.0, 2.63, 16.23], [1.3, 0.01, 17.66], [3.91, 0.02, 17.66], [2.61, 2.62, 17.6], [0.0, 2.62, 18.84], [5.19, 2.63, 31.13], [5.2, 0.02, 30.14], [2.6, 1.32, 29.93], [2.6, 3.94, 29.92], [5.2, 2.62, 28.79], [2.6, 2.62, 27.54], [3.91, 0.02, 27.55], [1.28, 0.02, 27.55], [5.2, 2.62, 26.29], [5.2, 0.02, 25.07], [2.6, 1.32, 25.07], [2.6, 3.92, 25.07], [5.2, 2.62, 23.83], [2.6, 2.62, 22.59], [3.91, 0.02, 22.61], [1.3, 0.02, 22.61], [0.0, 2.62, 21.34], [0.0, 0.02, 20.13], [2.6, 1.31, 20.18], [2.6, 3.92, 20.18]], "relaxed_positions_A": [[1.24, 5.19, 7.39], [3.96, 5.19, 7.4], [2.6, 2.58, 7.27], [0.0, 2.59, 8.41], [2.6, 1.3, 9.83], [2.6, 3.91, 9.82], [0.0, 5.19, 9.89], [5.2, 2.59, 11.08], [1.3, 0.0, 12.43], [3.9, 0.0, 12.43], [2.6, 2.6, 12.43], [5.2, 2.62, 13.67], [2.61, 1.31, 15.04], [2.6, 3.92, 15.02], [0.0, 0.02, 15.01], [-0.0, 2.62, 16.27], [1.28, 0.0, 17.67], [3.93, 0.01, 17.67], [2.6, 2.61, 17.62], [-0.0, 2.61, 18.88], [5.2, 2.62, 31.18], [5.2, 0.02, 30.2], [2.6, 1.31, 29.98], [2.6, 3.93, 29.98], [5.2, 2.62, 28.84], [2.6, 2.62, 27.59], [3.92, 0.01, 27.6], [1.29, 0.01, 27.6], [5.2, 2.62, 26.35], [5.2, 0.01, 25.12], [2.6, 1.31, 25.12], [2.6, 3.91, 25.12], [5.2, 2.61, 23.86], [2.6, 2.61, 22.63], [3.91, 0.01, 22.65], [1.3, 0.01, 22.65], [0.0, 2.61, 21.38], [0.0, 0.01, 20.16], [2.6, 1.31, 20.2], [2.6, 3.91, 20.2]], "largest_force_eV_per_A": 0.076}, "run_times": ["structure search with the learned potential PET-MAD and D3 (40 atoms): 113 s on 16 vCPUs (AMD EPYC).", "r²SCAN+rVV10 relaxation of a slab in our DFT code, 7 runs (20 to 40 atoms): 33 to 126 s each on 16 vCPUs (AMD EPYC).", "r²SCAN+rVV10 single point of a slab in our DFT code, 7 runs (20 to 40 atoms): 23 to 279 s each on 16 vCPUs (AMD EPYC, Intel Xeon)."]}